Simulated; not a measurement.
{"formula": "ZrNi5", "space_group": "F-43m", "property": "relaxed structure and ground state", "method": {"name": "BEEF-vdW", "program": "VASP 6.6.1", "in_general": "The crystal is relaxed with density functional theory in VASP, a plane-wave PAW code, using BEEF-vdW, a nonlocal van der Waals functional that was trained on molecules, solids and surfaces, with spin. DFT starts from a learned potential's guess (PET-MAD or PET-OMat) where that lies near the starting structure, and from the starting structure too where the guess goes far. A few collinear magnetic orders are tried wherever a moment survives, and the relaxation keeps the starting symmetry unless such an order lowers it. All this is at 0 K, for perfectly ordered crystals, without zero-point energy, spin–orbit coupling or a Hubbard U. VASP gives the energies, forces and stresses, and our own optimiser moves the atoms and the cell, with the stress corrected for the finite cutoff."}, "values": {"volume_Å3_per_atom": 12.79, "density_g_per_cm3": 8.32, "formation_energy_eV_per_atom": -0.323, "band_gap_eV": 0.0, "magnetic_order": "ferromagnetic", "net_spin_moment_μB_per_formula_unit": 0.69, "largest_atomic_spin_moment_μB": 0.36}, "structure": {"cell": {"a": 6.746}, "sites": [["Zr", "4a", 0, 0, 0], ["Ni", "4c", 0.25, 0.25, 0.25], ["Ni", "16e", 0.624, 0.624, 0.624]], "relaxed_in": "BEEF-vdW", "starting_structure": "a calculated one from the Materials Project", "before_relaxation": {"space_group": "F-43m", "cell": {"a": 6.648}, "sites": [["Zr", "4a", 0, 0, 0], ["Ni", "4c", 0.25, 0.25, 0.25], ["Ni", "16e", 0.6235, 0.6235, 0.6235]]}}, "notes_on_the_results": {"notes": ["Relaxed ZrNi₅: space group F-43m, 6 atoms in the primitive cell, 12.79 Å³ per atom, 8.32 g/cm³", "Neighbours: Zr has 16 Ni (12 at 2.80 and 4 at 2.92 Å). Ni1 has 12 Ni at 2.79 Å and 4 Zr at 2.92 Å. Ni2 has 9 Ni (3 at 2.37, 3 at 2.40 and 3 at 2.79 Å) and 3 Zr at 2.80 Å [icosahedron].", "Formation energy: −0.323 eV per atom, from hcp Zr (space group P6_3/mmc) and ferromagnetic fcc Ni (space group Fm-3m).", "Magnetism: ferromagnetic, with a net moment of 0.69 μB per formula unit (μ₀M = 0.104 T). The moments within atomic spheres, whose radii are about 0.4 of each atom's shortest bond and so grow with it, are Zr −0.03, Ni1 0.36, Ni2 0.11 μB. DFT often gives a metal weak moments that the real one lacks, so these may not be real.", "This is the lowest state found from four collinear starts. On the structure relaxed from parallel spins, rougher runs with fewer k-points give the states these energies in meV per magnetic atom: parallel, 0; no moments, +3.7. With the full k-points, and relaxed only where that promised a gain, the best other state lies 7.4 meV per magnetic atom higher. The atoms that count as magnetic here are 1/5 of the Ni.", "Band gap (BEEF-vdW): none, so it is a metal. The density of states at the Fermi level, averaged over about 0.1 eV, is 1.14 per eV per atom. Its spin polarisation is 29%, in favour of the minority spin."]}, "run_times": {"this_calculation": ["VASP, BEEF-vdW single point, 9 runs: from 25 s (6 atoms, 7×7×7 k-mesh, light settings) to 6.2 min (12 atoms, 256 k-points, spin-polarised, light settings) on 16 vCPUs, summing to 19 min.", "The learned potential PET-OMat, finite-difference Hessian to precondition DFT's relaxation, 2 runs (6 atoms): 9 to 12 s each on 4 vCPUs (Intel Xeon).", "VASP, BEEF-vdW relaxation, 2 runs (6 atoms, 7×7×7 k-mesh, spin-polarised, 3 steps): 3.3 to 5.4 min each on 16 vCPUs.", "VASP, BEEF-vdW single point with band energies (6 atoms, 9×9×9 k-mesh, bands at 68 k-points, spin-polarised): 6.7 min on 16 vCPUs (AMD EPYC).", "Together these used 9.3 vCPU-hours."]}}